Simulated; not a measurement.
{"formula": "Mg3SeS2", "space_group": "Immm", "property": "dielectric response", "method": {"name": "r²SCAN perturbation theory, at 0 K", "program": "dft", "known_error": "In our tests against measurements, in r²SCAN, electronic permittivities of main-group and closed-shell compounds were typically 4% too high (65 crystals), and static ones under 20 were 4% off (85, mostly measured at room temperature)."}, "notes": ["The indices and the reflectance, at normal incidence, hold well below the gap and above the vibrations, and the polarisability is by Clausius and Mossotti's relation. A single permittivity is a mean over directions, and the single index and the reflectance follow from the mean electronic permittivity. The principal indices are listed lowest first, and the birefringence is their spread.", "Tensors have x along a and y in the plane of a and b, and a Born tensor is that of the atom at its site's listed position, with a row for each direction of the field. An element's sites are numbered in the structure's order.", "The listed frequencies are harmonic, at Γ and transverse, with each degenerate set given once. Stability away from Γ wasn't calculated.", "The remaining notes are on the crystal's structure and ground state.", "The gap in r²SCAN is typically 20 to 30% too narrow, by our tests."], "values": {"static_permittivity": 16.1, "electronic_permittivity": 5.18, "ionic_permittivity": 11.0, "refractive_index": 2.28, "principal_refractive_indices": [2.274, 2.274, 2.278], "birefringence": 0.003, "reflectance_below_the_gap": 0.152, "electronic_polarisability_Å3_per_formula_unit": 15.5, "static_permittivity_tensor": [[15.9, 0, 0], [0, 17.0, 0], [0, 0, 15.5]], "electronic_permittivity_tensor": [[5.19, 0, 0], [0, 5.17, 0], [0, 0, 5.17]], "born_charges_e": [{"site": "Mg1", "mean": 2.34, "tensor": [[2.3, 0, 0], [0, 2.43, 0], [0, 0, 2.29]]}, {"site": "Mg2", "mean": 2.34, "tensor": [[2.36, 0, 0], [0, 2.29, 0], [0, 0, 2.38]]}, {"site": "Se", "mean": -2.21, "tensor": [[-2.23, 0, 0], [0, -2.2, 0], [0, 0, -2.2]]}, {"site": "S", "mean": -2.41, "tensor": [[-2.39, 0, 0], [0, -2.41, 0], [0, 0, -2.42]]}], "infrared_active_frequencies_cm-1": [126, 140, 180, 181, 211, 230, 238, 263, 265], "permittivity_that_each_adds": [0.65, 0.83, 1.52, 0.13, 2.84, 2.78, 1.53, 0.39, 0.26], "other_optical_frequencies_cm-1": [172, 175, 230, 249, 254, 281], "highest_polar_longitudinal_frequency_cm-1": 384}, "structure": {"cell": {"a": 3.74, "b": 5.302, "c": 11.236}, "sites": [["Mg", "2a", 0, 0, 0], ["Mg", "4i", 0, 0, 0.3254], ["Se", "2d", 0.5, 0, 0.5], ["S", "4j", 0.5, 0, 0.1665]], "relaxed_in": "r²SCAN", "starting_structure": "a calculated one from the Alexandria database"}, "ground_state": {"method": "r²SCAN", "program": "dft", "energy_above_hull_meV_per_atom": 15, "magnetic_order": "none"}, "notes_on_the_results": {"notes": ["Of the 11.0 that the ions add to the mean permittivity, 2.84 comes from the vibration at 211 cm⁻¹ (kinetic energy 63% S and 35% Mg), 2.78 from that at 230 cm⁻¹ (60% Mg and 38% S) and 1.53 from that at 238 cm⁻¹ (62% S and 29% Mg). The lowest vibration that adds 0.1 or more is at 126 cm⁻¹ (48% Se, 39% Mg and 13% S), and adds 0.65. The polar vibrations' mean frequency, weighted by what each adds and taken over inverse squares, is 195 cm⁻¹.", "The lowest optical vibration's kinetic energy is 48% Se, 39% Mg and 13% S, and the highest one's 56% S and 44% Mg.", "The structure's symmetry forbids piezoelectricity."]}, "run_times": {"this_property": ["r²SCAN DFPT Γ-point phonons, permittivity and Born charges with their ground state (6 atoms, 135 k-points, 135-point k-mesh for the density and further k-points of its own for the field's response): 13 s on 16 vCPUs (AMD EPYC)."]}}